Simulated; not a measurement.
{"formula": "TiMn2Co5", "space_group": "I4/mmm", "property": "orbital make-up of the electronic states", "method": {"name": "r²SCAN, with Löwdin's projections of the states", "program": "our DFT code", "known_error": "In our tests on 61 crystals, our DFT code and VASP agreed within 0.05 eV on a centre and 1 point on a share nine times in ten, but another choice of orbitals often changes a share by 10 to 60% of itself, and typically moves a centre by 0.1 eV, or by 0.3 for an early metal's d and 0.7 for a metal's p."}, "notes": ["Our DFT code projects the states on free atoms' orbitals, made orthogonal by Löwdin's method, and our own script averages over energy, so counts and shares are approximate.", "A shell's centre is the mean energy of the middle 80% of its filled states, over all its element's atoms, and its marks are the means around their 10% and 90% points. Its count includes its share of the bonds, so a formally empty shell has one too.", "Energies are from the Fermi level, and states are counted down to −12 eV, or −17 for Ti 3d. A shell may have gaps between its marks, so its centre is a mean and needn't be a level. Weight in a distant band can pull a mark far out, and the centre too.", "Densities of states are of both spins, and are converged to about 5%, except beside narrow peaks and in dips. Those at the Fermi level are averaged over about 0.1 eV, so beside a steep edge they take in its tail.", "The rest of the states lies in shells that aren't named, such as most elements' outer s, or in no orbital, as between the atoms. Most metals' empty p shells aren't projected on, so their neighbours' counts and shares take in part of that weight.", "The remaining notes are on the crystal's structure and ground state.", "r²SCAN puts the magnetic metals Cr, Fe and Co too low in energy beside many of their compounds, so one that has been made can seem unstable, most of all where that element is among its competing phases.", "r²SCAN can give a metal moments that are too large, or that the real one lacks, and can choose the wrong order."], "values": {"filled_shells": {"Ti 3d": {"electrons_per_atom": 3.0, "centre_eV": -2.78, "lower_mark_eV": -4.8, "upper_mark_eV": -1.1}, "Mn 3d": {"electrons_per_atom": 5.7, "centre_eV": -2.39, "lower_mark_eV": -4.5, "upper_mark_eV": -1.1}, "Co 3d": {"electrons_per_atom": 7.8, "centre_eV": -2.68, "lower_mark_eV": -4.6, "upper_mark_eV": -1.2}}, "states_at_the_fermi_level_per_eV_per_atom": 0.63, "mean_states_per_eV_per_atom_in_ranges_from_the_fermi_level": {"−1.5 to 0 eV": 1.02, "−0.3 to 0 eV": 0.39, "0 to 0.3 eV": 0.73, "0 to 1.5 eV": 0.66}, "shares_at_the_fermi_level_percent": {"Co 3d": 58, "Mn 3d": 12, "Ti 3d": 11, "the rest": 20}, "states_at_the_fermi_level_per_eV_per_atom_of_its_element": {"Ti 3d": 0.54, "Mn 3d": 0.29, "Co 3d": 0.58}}, "structure": {"cell": {"a": 4.075, "c": 11.55}, "sites": [["Ti", "2a", 0, 0, 0], ["Mn", "4e", 0, 0, 0.2528], ["Co", "2b", 0, 0, 0.5], ["Co", "8g", 0, 0.5, 0.1223]], "relaxed_in": "r²SCAN", "starting_structure": "a calculated one from the Alexandria database"}, "ground_state": {"method": "r²SCAN", "program": "our DFT code", "energy_above_hull_meV_per_atom": 42, "magnetic_order": "ferrimagnetic"}, "notes_on_the_results": {"notes": ["Within 1.5 eV of the Fermi level the density of states, per eV and atom and averaged over about 0.1 eV, is highest (2.15) at −1.40 eV. Within 1.5 eV of the Fermi level it is lowest (0.18) at −0.45 eV."]}, "run_times": {"this_property": ["Our DFT code, r²SCAN single point with density of states (8 atoms, 9×9×9 k-mesh, 17×17×17 k-mesh for the density of states, spin-polarised): 27 s on 16 vCPUs (AMD EPYC)."]}}